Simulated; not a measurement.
{"material": "amorphous Ti₀.₉B₀.₁O₁.₉₅ on 4H-SiC", "family": "amorphous insulators on GaN and silicon carbide", "design": {"channel": "4H-SiC", "host": "Ti", "guest": "B", "share": 0.1, "nitrogen": 0}, "what": "band alignment of amorphous Ti₀.₉B₀.₁O₁.₉₅ on 4H-SiC(0001)", "method": "The line-up is the mean of 10 stacks in r²SCAN, and the insulator's edges are the median of 6 vibrating cells in dielectric-dependent PBE0. All were quenched with the learned potential PET-MAD. The channel's edges are HSE06's, with spin–orbit coupling. The code is our DFT code, but for the channel's lattice and spin–orbit shift and the permittivity, which are VASP's. The interfaces are abrupt, with no interlayer. A stack has a gap if r²SCAN gives it over 0.3 eV at its one k-point. The others are averaged in, and the barriers are unsound if they are the majority. VASP is version 6.6.1, in our patched build r9 for the channel, and our patched build r10 for the permittivity. Stacks and cells of the glass are tested by their structures, with limits of our own, and those that fail are left out of the means. A stack fails if no chain of bonds leads through its insulator, if it holds a molecule of N₂, or if it partly crystallised. A cell of the glass fails for either of the last two reasons, and also counts as partly crystallised if neighbouring cations' bond-order vectors q₆ overlap by over 0.5 on average. One with a bond between two anions is also run in r²SCAN on 2×2×2 k-points, and fails unless it has a gap of at least 0.5 eV there. Any that fail several tests are counted under only one. The method's own check against measurements was made without these tests. In 4 of the 6 cells of the glass that count, the conduction edge passes over a different number of empty levels in the snapshot than at rest, so its shift with the vibrations is partly a change of level. PET-MAD gives forces in two ways, as the gradient of its energy and by a quicker direct prediction, which needn't agree with it. The glass alone was quenched with the gradient. The stacks, and the glasses in the method's own check against measurements, were quenched with the direct forces. On average, the middles of the stacks' films are 94% as dense as the glass. The optical permittivity is from r²SCAN in VASP.", "check_against_measurements": {"summary": "Barriers for holes were compared with 18 photoemission values from three groups, mostly of simple oxides on GaN. A change of insulator within one group's values was 0.63 eV off, against 1.03 eV for predicting no change, but among the metal oxides alone it was hardly better than predicting no change. Barriers for electrons failed the same check (1.6 eV off, no better than no change), and oxynitrides, the interface's own dipole and the other properties are unchecked.", "properties": {"barrier for holes": {"bar": "missed, with an error in a change of 0.63 eV, where 0.5 was allowed and predicting no change gives 1.03", "least_change_taken_as_resolved": "0.65 eV"}}, "failed": {"barrier for electrons": "an error in a change of 1.63 eV, against a bar of 0.50 and 1.60 for predicting no change"}}, "known_limit": "Against 12 measured cases on GaN and SiC, ten of this method's conduction edges were within about 0.8 eV, as often high as low. MgO's was about 3 eV too low, and that of an oxide of Al and Ti 1.5 eV too high. So a change in the barrier for electrons between insulators was no better than predicting none.", "caveats": ["By our own rule, a cell is partly crystallised if its cations' strongest Bragg peak is over half a perfect crystal's. Glassy ones have 0.15 to 0.4 of it, and some lie between.", "The hybrid's gaps of these glasses can miss those of real films by about 2 eV either way. Silica's is 9.9 eV against a measured 8.9 (Afanas'ev and Stesmans, 2000), and MgO's barriers on GaN are 2.3 eV for holes and 0.1 for electrons, against a measured 1.2 and 2.8 (Supardan and colleagues, 2019)."], "percent_of_stacks_with_a_gap": 100.0, "channel_gap_ev": 3.137, "values": {"electron_barrier_ev": -0.089, "hole_barrier_ev": 2.131, "insulator_gap_ev": 5.179, "density_g_cm3": 2.812, "optical_permittivity": 3.91}, "standard_errors_of_sampling": {"electron_barrier_ev": 0.09, "hole_barrier_ev": 0.108, "insulator_gap_ev": 0.127, "density_g_cm3": 0.054, "optical_permittivity": 0.075}, "tests_of_the_structures": {"stacks": {"calculated": 10, "passed": 10}, "cells_of_the_glass": {"calculated": 6, "passed": 6}}, "definitions": "The barrier for holes is the channel's valence edge less the insulator's, and that for electrons is the insulator's conduction edge less the channel's. By our own rule, the glass's valence edge passes over one filled level for every 20 anions, which in oxides usually puts it 0.2 to 0.7 eV under the highest, and with nitrogen can put it further. Its conduction edge passes over up to as many empty levels that are spread over fewer than ten atoms.", "run_times": ["r²SCAN and HSE06 on the channel's crystal in our DFT code (8 atoms): 8 s on 16 vCPUs (Intel Xeon).", "melt and quench of the insulator on the channel with PET-MAD, 10 runs (283 atoms): 676 to 2,225 s each on 16 vCPUs (AMD EPYC, Intel Xeon).", "r²SCAN relaxation of the stack in our DFT code, 10 runs (379 atoms): 234 to 877 s each on 16 vCPUs (AMD EPYC, Intel Xeon).", "melt, quench and vibrations of the glass with PET-MAD, on its energy's gradient, 6 runs (106 atoms): 3,892 to 4,094 s each on 4 vCPUs (AMD EPYC).", "r²SCAN relaxation of the glass in our DFT code, 6 runs (106 atoms): 137 to 436 s each on 16 vCPUs (AMD EPYC, Intel Xeon).", "levels of the glass in our DFT code, once with HSE06 and twice with dielectric-dependent PBE0, 6 runs (106 atoms): 332 to 733 s each on 16 vCPUs (AMD EPYC, Intel Xeon)."]}